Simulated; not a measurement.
{"material": "amorphous SiO₂/largely crystalline HfO₂ with an oxide layer of 75% Ra and 25% Y", "family": "dipole layers between amorphous silica and largely crystalline hafnia", "design": {"dopant": "Ra", "codopant": "Y", "share": 25}, "added_cations_1e14_per_cm2": {"Ra": 5.44, "Y": 1.81}, "method": "Learned potentials made this structure. NEP89 quenched the two films, and PET-MAD relaxed them, and then, with every mass set to 25 u, melted the middle of the stack at 5000 K, held it at 3200 K for 4.5 ps, cooled it to 1400 K in 9 ps and then to 100 K, and relaxed it. r²SCAN at 500 eV (PAW, Γ point, dipole correction) then relaxed it for up to 12 steps, towards 0.12 eV/Å. Atoms tagged 0 stayed where the potentials put them, and those tagged 2 moved as one body. The undoped stacks' and crystalline oxides' values were calculated beforehand in the DFT code, with the same PAW files. A threshold shift is the vacuum step of a blank, which is the same stack with a layer of HfO₂, less this stack's.", "check_against_measurements": "This method missed its check: for six elements, differences between mean shifts were 0.32 V off, where 0.25 was allowed and predicting no change gives 0.44. That supports a large change's direction, and not its size. The other quantities are unchecked. No measured shift was compared for Ra. Measured with Y alone, in other stacks: −0.14 V for 0.1 nm of its oxide, and −0.22 V for 0.7 nm (Zheng et al., IEEE Transactions on Electron Devices, 2022).", "limits": "There is no silicon channel, gate metal or fixed charge, and the layer was put at the interface by hand. The potentials have no explicit long-range electrostatics. PET-MAD's energies favour large dipoles more than r²SCAN's do, so it probably exaggerates differences between layers. The slab's free faces can set its gap. The melt's height is fixed by an assumed volume for each oxide, which the added thickness mostly repeats.", "note": "This is one small glass. Its step scatters from glass to glass by 0.6 to 1.2 V, depending on the layer, so only the mean of many is a prediction. A state's shares are as the DFT code divides it among the atoms, and another division would give other shares.", "zero_of_the_shifts": "The blank only adds HfO₂ to HfO₂, which should shift nothing, yet its vacuum step lies 0.26 ± 0.05 V from that of the stack with no layer, for an unknown cause. So the zero of these shifts is unsure by about that much, and those from the blank were mostly more negative than the measured ones.", "threshold_shift_of_all_cells_V": {"mean": -0.952, "standard_error": 0.089, "cells": 128, "mean_from_the_stack_with_no_layer": -0.687}, "r2SCAN": {"vacuum_step_hafnia_less_silica_eV": 0.108, "slab_gap_eV": 3.099, "highest_filled_state_shares": {"O": 0.95, "Si": 0.0, "Hf": 0.05, "Ra": 0.0, "Y": 0.0}, "lowest_empty_state_shares": {"O": 0.63, "Si": 0.04, "Hf": 0.13, "Ra": 0.19, "Y": 0.01}, "threshold_shift_V": -0.992, "largest_force_left_eV_per_angstrom": 0.566, "dopants": {"Ra": {"effective_coordination_number": 5.53, "oxygen_bond_angstrom": 2.794, "share_of_its_oxygens_on_Si": 0.21, "share_of_its_oxygens_on_Hf": 0.85}, "Y": {"effective_coordination_number": 5.54, "oxygen_bond_angstrom": 2.299, "share_of_its_oxygens_on_Si": 0.25, "share_of_its_oxygens_on_Hf": 0.75}}, "Si_O_Si_bridges": 44, "oxygens_on_one_Si": 8, "O_O_bonds": 0}, "structure_from_the_learned_potentials": {"cell_angstrom": [10.5, 10.5, 30.0], "elements": "O Si O O O O Si O O O Si O O Si O O Si Si Si O O Si O O O Si Si O Si O O O Si O O Si Si O O Si O Si O Si O O O O Si Si O O Si O O Si O O Si O O O O O O O Si O O O Si O O O Hf O O O O O Hf O O Hf O O Hf O O O Hf O O O Hf O O O Hf O Hf O O O O O O O O O O O Hf O O Hf Hf Hf O O Hf O O Hf Hf Hf Hf Hf Hf Hf O O O Hf Hf Hf O O O O O O Hf O O O O Ra O Ra O Ra O Y Y O Ra Ra O Ra O", "tags": "01001000101100110111010010110011010010011000100000010010000101110110111111221222111211221221211221211122211212222211212222212122211111112111121211111111111111111", "positions_angstrom": [[7.891, 5.193, 6.441], [9.266, 1.526, 10.752], [6.822, 0.282, 8.171], [1.609, 0.13, 8.122], [3.7, 2.617, 9.722], [0.536, 1.276, 6.0], [8.693, 3.921, 7.106], [8.406, 7.182, 8.143], [3.923, 9.452, 12.113], [0.491, 7.145, 8.035], [9.015, 4.793, 10.162], [7.852, 1.736, 9.988], [2.058, 3.404, 5.492], [9.74, 7.282, 9.081], [9.387, 6.382, 10.35], [6.844, 8.836, 10.124], [4.563, 2.6, 8.38], [2.892, 8.225, 11.71], [1.469, 4.798, 11.07], [6.074, 6.09, 12.317], [5.439, 8.671, 7.875], [0.513, 9.794, 10.676], [3.94, 5.146, 5.353], [1.858, 6.798, 5.762], [10.454, 4.247, 10.736], [4.308, 0.776, 6.051], [5.954, 5.156, 11.022], [1.384, 8.846, 11.668], [6.03, 9.64, 9.025], [7.02, 7.79, 5.968], [6.163, 0.344, 12.33], [3.936, 1.527, 12.034], [7.302, 1.797, 8.437], [10.19, 8.739, 9.721], [4.41, 7.724, 5.607], [0.564, 7.515, 6.439], [6.143, 0.661, 13.962], [9.622, 7.086, 5.811], [4.414, 2.258, 5.303], [3.787, 2.946, 11.283], [1.541, 0.569, 10.364], [1.221, 1.483, 8.924], [6.127, 2.892, 8.478], [3.434, 6.524, 6.089], [2.314, 5.282, 9.757], [3.928, 3.719, 7.426], [5.436, 10.142, 5.694], [4.317, 1.161, 7.643], [8.194, 6.815, 6.562], [3.628, 3.622, 5.837], [8.135, 2.38, 7.153], [1.419, 5.875, 12.234], [0.884, 2.815, 6.421], [3.536, 6.479, 7.699], [10.208, 1.834, 9.435], [1.424, 10.497, 6.5], [8.848, 4.271, 8.666], [2.868, 0.084, 5.763], [5.616, 8.594, 6.258], [9.305, 2.41, 12.095], [0.703, 9.109, 6.181], [4.699, 0.166, 14.492], [2.331, 3.521, 11.675], [4.92, 0.039, 9.929], [10.112, 3.799, 6.332], [5.157, 3.791, 11.591], [3.557, 6.262, 9.311], [1.507, 2.741, 7.937], [5.028, 5.648, 9.772], [9.684, 0.032, 11.332], [4.753, 0.202, 11.506], [3.325, 7.578, 10.287], [3.071, 0.269, 20.942], [6.341, 0.395, 21.078], [10.042, 0.457, 23.168], [8.294, 9.841, 22.881], [2.507, 2.673, 19.758], [6.542, 9.519, 24.693], [8.293, 7.117, 22.689], [8.289, 1.868, 22.682], [8.209, 6.395, 20.301], [3.111, 7.488, 13.142], [3.043, 4.832, 16.543], [4.791, 8.371, 24.27], [10.09, 5.881, 21.061], [9.523, 2.021, 15.334], [1.29, 8.373, 24.274], [1.29, 4.594, 22.884], [8.274, 4.566, 14.118], [4.791, 9.842, 22.878], [8.29, 3.118, 24.268], [5.11, 8.244, 15.905], [8.292, 4.592, 22.881], [1.378, 5.347, 18.891], [4.902, 9.667, 20.717], [3.042, 1.826, 24.637], [3.046, 7.077, 24.646], [6.424, 5.717, 21.019], [6.541, 5.706, 23.172], [6.059, 8.168, 20.183], [9.667, 3.309, 13.835], [6.018, 5.437, 15.869], [4.789, 4.594, 22.882], [6.538, 7.078, 24.641], [6.54, 1.826, 24.635], [3.064, 5.586, 21.06], [0.834, 4.237, 14.4], [4.787, 7.118, 22.686], [10.257, 0.361, 21.045], [4.789, 1.868, 22.681], [10.037, 1.825, 24.64], [1.29, 9.843, 22.881], [3.04, 0.457, 23.166], [1.288, 7.12, 22.691], [7.383, 10.344, 14.572], [2.938, 4.136, 18.402], [8.292, 8.37, 24.272], [2.283, 5.679, 14.098], [3.04, 9.519, 24.694], [1.287, 1.87, 22.684], [4.79, 3.118, 24.267], [10.043, 9.517, 24.697], [10.038, 7.075, 24.65], [1.407, 6.598, 20.442], [10.04, 5.708, 23.175], [3.135, 1.02, 18.845], [1.289, 3.121, 24.27], [6.543, 0.455, 23.166], [3.04, 5.709, 23.174], [3.615, 8.895, 14.728], [4.804, 10.341, 18.791], [4.659, 4.807, 19.012], [7.408, 2.506, 17.501], [4.404, 6.342, 16.546], [4.682, 6.547, 20.231], [7.884, 1.211, 16.157], [6.54, 4.267, 24.695], [8.031, 7.226, 18.498], [3.826, 4.579, 13.95], [3.472, 2.302, 17.409], [1.442, 0.048, 18.722], [10.04, 4.266, 24.697], [1.248, 9.729, 20.598], [3.039, 4.267, 24.697], [8.091, 10.081, 17.232], [2.731, 7.128, 15.525], [3.051, 8.11, 20.427], [8.357, 4.881, 16.991], [4.692, 7.21, 18.28], [7.738, 8.305, 12.323], [2.19, 9.923, 15.487], [2.774, 2.068, 14.976], [0.374, 8.182, 19.723], [6.39, 8.721, 17.932], [6.046, 4.448, 13.958], [6.411, 2.189, 14.493], [10.479, 2.977, 20.51], [6.3, 2.93, 20.146], [7.513, 4.661, 10.765], [0.126, 8.944, 17.104], [8.346, 4.606, 19.546]]}, "structure_after_r2SCAN": {"cell_angstrom": [10.5, 10.5, 30.0], "elements": "O Si O O O O Si O O O Si O O Si O O Si Si Si O O Si O O O Si Si O Si O O O Si O O Si Si O O Si O Si O Si O O O O Si Si O O Si O O Si O O Si O O O O O O O Si O O O Si O O O Hf O O O O O Hf O O Hf O O Hf O O O Hf O O O Hf O O O Hf O Hf O O O O O O O O O O O Hf O O Hf Hf Hf O O Hf O O Hf Hf Hf Hf Hf Hf Hf O O O Hf Hf Hf O O O O O O Hf O O O O Ra O Ra O Ra O Y Y O Ra Ra O Ra O", "tags": "01001000101100110111010010110011010010011000100000010010000101110110111111221222111211221221211221211122211212222211212222212122211111112111121211111111111111111", "positions_angstrom": [[7.891, 5.193, 6.441], [9.266, 1.515, 10.752], [6.822, 0.282, 8.171], [1.609, 0.13, 8.122], [3.658, 2.585, 9.694], [0.536, 1.276, 6.0], [8.693, 3.921, 7.106], [8.406, 7.182, 8.143], [3.83, 9.322, 11.915], [0.491, 7.145, 8.035], [8.975, 4.795, 10.165], [7.856, 1.747, 9.982], [2.058, 3.404, 5.492], [9.74, 7.282, 9.081], [9.366, 6.38, 10.346], [6.868, 8.817, 10.078], [4.563, 2.6, 8.38], [2.764, 8.13, 11.768], [1.427, 4.734, 10.995], [6.036, 6.005, 12.334], [5.439, 8.671, 7.875], [0.483, 9.778, 10.674], [3.94, 5.146, 5.353], [1.858, 6.798, 5.762], [10.408, 4.205, 10.698], [4.308, 0.776, 6.051], [5.902, 5.101, 11.028], [1.273, 8.808, 11.701], [6.03, 9.64, 9.025], [7.02, 7.79, 5.968], [6.01, 0.132, 12.427], [3.852, 1.428, 11.985], [7.302, 1.797, 8.437], [10.176, 8.751, 9.678], [4.41, 7.724, 5.607], [0.564, 7.515, 6.439], [5.799, 0.522, 14.05], [9.622, 7.086, 5.811], [4.414, 2.258, 5.303], [3.74, 2.859, 11.275], [1.515, 0.551, 10.363], [1.221, 1.483, 8.924], [6.127, 2.892, 8.478], [3.434, 6.524, 6.089], [2.261, 5.161, 9.653], [3.928, 3.719, 7.426], [5.436, 10.142, 5.694], [4.317, 1.161, 7.643], [8.194, 6.815, 6.562], [3.628, 3.622, 5.837], [8.135, 2.38, 7.153], [1.376, 5.88, 12.097], [0.884, 2.815, 6.421], [3.536, 6.479, 7.699], [10.208, 1.828, 9.425], [1.424, 10.497, 6.5], [8.848, 4.271, 8.666], [2.868, 0.084, 5.763], [5.616, 8.594, 6.258], [9.314, 2.356, 12.118], [0.703, 9.109, 6.181], [4.446, -0.229, 14.512], [2.3, 3.493, 11.654], [4.962, 0.061, 9.918], [10.112, 3.799, 6.332], [5.098, 3.724, 11.572], [3.494, 6.193, 9.313], [1.507, 2.741, 7.937], [4.973, 5.599, 9.775], [9.642, 0.006, 11.304], [4.669, 0.092, 11.491], [3.173, 7.429, 10.342], [3.322, -0.666, 21.266], [6.632, -0.56, 21.39], [10.335, -0.471, 23.481], [8.587, 8.913, 23.194], [2.957, 1.731, 20.045], [6.835, 8.591, 25.006], [8.586, 6.189, 23.002], [8.583, 0.94, 22.995], [8.543, 5.407, 20.545], [2.941, 7.478, 13.258], [3.286, 4.132, 16.915], [5.084, 7.444, 24.583], [10.394, 4.916, 21.375], [9.586, 1.555, 15.39], [1.584, 7.445, 24.587], [1.584, 3.667, 23.197], [8.175, 4.106, 14.342], [5.084, 8.914, 23.191], [8.584, 2.191, 24.581], [4.909, 7.86, 16.271], [8.585, 3.664, 23.194], [1.74, 4.383, 19.286], [5.127, 8.804, 20.998], [3.336, 0.898, 24.95], [3.339, 6.15, 24.959], [6.75, 4.86, 21.328], [6.834, 4.778, 23.485], [6.23, 7.298, 20.364], [9.643, 2.98, 13.998], [5.936, 5.159, 15.837], [5.082, 3.666, 23.195], [6.831, 6.15, 24.954], [6.834, 0.899, 24.948], [3.397, 4.687, 21.391], [0.762, 4.086, 14.363], [5.081, 6.191, 22.999], [10.523, -0.548, 21.368], [5.082, 0.94, 22.994], [10.331, 0.897, 24.953], [1.584, 8.915, 23.194], [3.334, -0.471, 23.479], [1.581, 6.193, 23.004], [7.086, 10.305, 14.72], [3.33, 3.264, 18.743], [8.586, 7.443, 24.585], [2.148, 5.547, 13.983], [3.333, 8.591, 25.007], [1.581, 0.942, 22.997], [5.083, 2.191, 24.58], [10.336, 8.59, 25.01], [10.332, 6.148, 24.963], [1.714, 5.684, 20.791], [10.334, 4.781, 23.488], [3.359, 0.143, 18.977], [1.583, 2.193, 24.583], [6.836, -0.472, 23.479], [3.333, 4.781, 23.487], [3.472, 8.575, 15.11], [5.046, 9.502, 19.069], [5.067, 3.838, 19.416], [7.344, 1.413, 17.52], [4.28, 5.822, 16.614], [4.991, 5.63, 20.489], [8.22, 0.303, 16.316], [6.834, 3.339, 25.008], [8.24, 6.325, 18.788], [3.731, 4.536, 14.048], [3.54, 1.517, 17.595], [1.668, -0.84, 19.043], [10.334, 3.338, 25.01], [1.518, 8.851, 20.891], [3.332, 3.339, 25.01], [8.362, 9.053, 17.205], [2.515, 6.644, 15.656], [3.349, 7.174, 20.706], [7.882, 3.994, 17.251], [4.898, 6.232, 18.441], [7.649, 8.33, 12.313], [2.138, 9.498, 16.038], [2.817, 1.945, 15.203], [0.66, 7.244, 20.069], [6.557, 7.84, 18.198], [5.971, 4.255, 13.924], [5.684, 2.093, 14.272], [10.832, 2.119, 20.826], [6.593, 2.006, 20.7], [7.468, 4.625, 10.736], [0.337, 7.889, 17.518], [8.633, 3.653, 19.776]]}, "run_times": ["melt and quench of 2 cells with the learned potential PET-MAD, 64 runs (161 atoms): 4,298 to 8,013 s each on 4 vCPUs (AMD EPYC).", "r²SCAN relaxation, 128 runs (161 atoms): 317 to 2,439 s each on 16 vCPUs (AMD EPYC, Intel Xeon).", "HSE06 single point, 4 runs (161 atoms): 705 to 939 s each on 16 vCPUs (AMD EPYC, Intel Xeon)."]}